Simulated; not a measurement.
{"formula": "Rb4Ge(P2S6)2", "space_group": "C2/c", "property": "relaxed structure and ground state", "method": {"name": "optB88-vdW", "program": "VASP 6.6.1", "in_general": "The crystal is relaxed with density functional theory in VASP, a plane-wave PAW code, using optB88-vdW, a nonlocal van der Waals functional, with spin. DFT starts from a learned potential's guess (PET-MAD or PET-OMat) where that lies near the starting structure, and from the starting structure too where the guess goes far. A few collinear magnetic orders are tried wherever a moment survives, and the relaxation keeps the starting symmetry unless such an order lowers it. All this is at 0 K, for perfectly ordered crystals, without zero-point energy, spin–orbit coupling or a Hubbard U. VASP gives the energies, forces and stresses, and our own optimiser moves the atoms and the cell, with the stress corrected for the finite cutoff."}, "values": {"volume_Å3_per_atom": 27.01, "density_g_per_cm3": 2.7, "formation_energy_eV_per_atom": -0.736, "band_gap_eV": 1.86, "least_direct_gap_eV": 1.88, "magnetic_order": "none"}, "structure": {"cell": {"a": 12.176, "b": 7.99, "c": 23.677, "beta": 99.92}, "sites": [["Rb", "8f", 0.0917, 0.0777, 0.1874], ["Rb", "8f", 0.1863, 0.4785, 0.5477], ["Ge", "4e", 0, 0.5279, 0.25], ["P", "8f", 0.0919, 0.2933, 0.8733], ["P", "8f", 0.1494, 0.4349, 0.3849], ["S", "8f", 0.0445, 0.2967, 0.4211], ["S", "8f", 0.0709, 0.3399, 0.6801], ["S", "8f", 0.0718, 0.2116, 0.9498], ["S", "8f", 0.1444, 0.3675, 0.2936], ["S", "8f", 0.1847, 0.1604, 0.8268], ["S", "8f", 0.1913, 0.0633, 0.5774]], "relaxed_in": "optB88-vdW", "starting_structure": "a measured one from the Crystallography Open Database", "before_relaxation": {"space_group": "C2/c", "cell": {"a": 12.322, "b": 8.046, "c": 23.574, "beta": 100.62}, "sites": [["Rb", "8f", 0.0935, 0.0725, 0.1861], ["Rb", "8f", 0.1882, 0.4802, 0.5482], ["Ge", "4e", 0, 0.5259, 0.25], ["P", "8f", 0.0905, 0.2996, 0.8719], ["P", "8f", 0.146, 0.4361, 0.3837], ["S", "8f", 0.0431, 0.303, 0.4194], ["S", "8f", 0.0674, 0.343, 0.6817], ["S", "8f", 0.0683, 0.2154, 0.9465], ["S", "8f", 0.1393, 0.3682, 0.2941], ["S", "8f", 0.1826, 0.1726, 0.8266], ["S", "8f", 0.1983, 0.0642, 0.5784]]}}, "measured": ["Measured at an unlisted temperature: a = 12.322 Å, b = 8.046 Å, c = 23.574 Å and β = 100.62° (Morris et al., Journal of the American Chemical Society, 2012; COD 4119039). The relaxed volume is 1.2% smaller. In the measured cell, the relaxed fractional coordinates put every atom within 0.11 Å of its measured place."], "notes_on_the_results": {"notes": ["Relaxed Rb₄Ge(P₂S₆)₂: space group C2/c, 42 atoms in the primitive cell, 27.01 Å³ per atom, 2.70 g/cm³", "Neighbours: Rb1 has 9 S at 3.26 to 3.83 Å [1 more S at 4.20 Å]. Rb2 has 10 S at 3.39 to 3.91 Å. Ge has 4 S (2 at 2.26 and 2 at 2.27 Å) [GeS₄ tetrahedron, angles 103 to 124°]. P1 and P2 have 3 S at 1.98 to 2.22 Å and 1 P at 2.28 Å. S1 and S5 have 1 P at 1.99 to 2.01 Å and 4 Rb at 3.31 to 3.91 Å. S2 has 1 P at 2.19 Å, 1 Ge at 2.26 Å (P–S–Ge 95°) and 2 Rb at 3.35 and 3.81 Å. S3 and S6 have 1 P at 1.98 to 1.99 Å and 3 Rb at 3.26 to 3.81 Å. S4 has 1 P at 2.22 Å, 1 Ge at 2.27 Å (P–S–Ge 101°) and 3 Rb (1 at 3.40, 1 at 3.58 and 1 at 3.78 Å). The shortest Rb–P distance is 3.82 Å.", "Formation energy: −0.736 eV per atom, from bcc Rb (space group Im-3m), Ge (space group Fd-3m), black P (space group Cmce; measured enthalpies usually start from red P or else from white P, which lies higher) and orthorhombic S₈ (space group Fddd).", "Magnetism: no moments survive from a start with parallel spins.", "Band gap (optB88-vdW): 1.86 eV, indirect, from a point near k = (0.46, 0, −0.46) to a point near k = (0, 0.18, 0). At their nearest, the two edges' k-points lie 0.29 Å⁻¹ apart. The least direct gap is 1.88 eV, at Γ. Here k is in the reciprocal axes of the conventional cell."]}, "run_times": {"this_calculation": ["The learned potential PET-MAD, first guess at the structure, which DFT may not use (42 atoms): 11 s on 4 vCPUs (Intel Xeon).", "VASP, optB88-vdW single point, 2 runs (42 atoms): 3.9 min (9 k-points, spin-polarised, light settings) and 5.5 min (24 k-points) on 32 vCPUs (AMD EPYC).", "The learned potential PET-OMat, finite-difference Hessian to precondition DFT's relaxation (42 atoms): 12 s on 4 vCPUs (Intel Xeon).", "VASP, optB88-vdW relaxation (42 atoms, 9 k-points, 5 steps): 19 min on 32 vCPUs (AMD EPYC).", "VASP, optB88-vdW single point with band energies (42 atoms, 12 k-points, bands at 61 k-points): 18 min on 32 vCPUs (AMD EPYC).", "Together these used 25 vCPU-hours."]}}